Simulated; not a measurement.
{"formula": "MoCrRuPt", "space_group": "Pmmm", "property": "magnetic ground state among collinear orders", "method": {"name": "r²SCAN", "program": "dft", "known_error": "On metals of V to Ni other than oxides and halides in our tests, it told rightly whether a magnet has a net moment or is an antiferromagnet in 82 of 96, made strong magnets' net moments 14% too large on average, and gave moments to 13 of 22 that have no magnetic order. Its competing phases and elements may have used any of our builds. Put on one zero, their energies agreed within 0.13 meV per atom in nine of ten, but about one magnetic run in fifty ended in another state."}, "notes": ["The moments are spins alone, and a site's is that within a sphere whose radius is about 0.4 of its atom's shortest bond.", "The values with spin–orbit coupling rest on a further run, with no atom moved and the spins started along c. All the others leave it out.", "Moments that are too large can reverse the polarisation's sign, as they do in iron.", "r²SCAN puts the magnetic metals Cr, Fe and Co too low in energy beside many of their compounds, so one that has been made can seem unstable, most of all where that element is among its competing phases.", "In our tests r²SCAN made most magnetic metals' net moments too large, a few by over half. A weak moment can be several times too large, and even a large one may not be real."], "caution": "Some of these results are doubtful; see the notes after them.", "structure": {"cell": {"a": 3.766, "b": 3.81, "c": 3.975}, "sites": [["Mo", "1a", 0, 0, 0], ["Cr", "1d", 0.5, 0, 0.5], ["Ru", "1f", 0.5, 0.5, 0], ["Pt", "1g", 0, 0.5, 0.5]], "relaxed_in": "r²SCAN", "starting_structure": "a calculated one from the Alexandria database"}, "values": {"magnetic_order": "ferrimagnetic", "kind_of_order_is_decided_in_this_method": true, "net_moment_μB_per_formula_unit": 1.65, "magnetisation_T": 0.34, "site_moments_μB": {"Mo": -0.65, "Cr": 2.47, "Ru": -0.17, "Pt": -0.06}, "spin_polarisation_at_fermi_level_percent": -42, "with_spin_orbit": {"sizes_of_spin_moments_μB": {"Mo": 0.64, "Cr": 2.46, "Ru": 0.17}, "net_spin_moment_μB_per_formula_unit": 1.65}, "without_it_on_the_same_k_points": {"sizes_of_spin_moments_μB": {"Mo": 0.65, "Cr": 2.47, "Ru": 0.17}, "net_spin_moment_μB_per_formula_unit": 1.66}, "list_of_orders": [{"order": "parallel spins on Cr with Mo opposed", "energy_meV_per_magnetic_atom": 0}, {"order": "spins opposed in all of the Cr–Cr pairs at 3.76 Å, all at 3.81 Å and all at 3.97 Å", "energy_meV_per_magnetic_atom": 26}, {"order": "spins opposed in none of the Cr–Cr pairs at 3.76 Å, half at 3.81 Å and none at 3.97 Å", "energy_meV_per_magnetic_atom": 73}, {"order": "spins opposed in all of the Cr–Cr pairs at 3.76 Å, none at 3.81 Å and all at 3.97 Å", "energy_meV_per_magnetic_atom": 107}]}, "ground_state": {"method": "r²SCAN", "program": "dft", "energy_above_hull_meV_per_atom": 130}, "notes_on_the_results": {"notes": ["By their coarse meshes of k-points, the list's energies can be several meV off.", "The polarisation is averaged over about 0.1 eV, and is negative since it favours the minority spin.", "This is the lowest state found from 11 collinear starts. The list's distances and energies, per Cr, are from rougher runs with fewer k-points, on the structure relaxed from parallel spins. With the two compared states relaxed and with the full k-points, the best other state whose large spins aren't parallel lies 20 meV per Cr higher. The list leaves out further states, from +109 up."]}}